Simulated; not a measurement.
{"formula": "Ba4Nb14O23", "space_group": "Cmmm", "property": "Bader charges", "method": {"name": "r²SCAN, with Bader's analysis of the density", "program": "our DFT code", "known_error": "In our tests on over 100 crystals, our DFT code's and VASP's mean charges of an element differed by 0.01 e in the median, and by about 0.3 e at most, in perchlorates, where our DFT code's match a calculation with all the electrons."}, "notes": ["Sites are numbered by element in the order of the structure's list, and are given only where an element's atoms differ by 0.05 e or more.", "A Bader charge is not an oxidation state: in a salt it's usually smaller, and in an alloy it also counts how the atoms share the space.", "Our own script averages the atoms' charges, and gives any maximum of the density on a bond between two like atoms of a non-metal or metalloid to those atoms.", "Electrons between the atoms, as in an electride, count as an atom's unless the density has a maximum there."], "structure": {"cell": {"a": 12.471, "b": 20.834, "c": 4.154}, "sites": [["Ba", "8p", 0.1692, 0.3981, 0], ["Nb", "2a", 0, 0, 0], ["Nb", "2c", 0.5, 0, 0.5], ["Nb", "4h", 0.1632, 0, 0.5], ["Nb", "4i", 0, 0.2034, 0], ["Nb", "4j", 0, 0.099, 0.5], ["Nb", "4j", 0, 0.2975, 0.5], ["Nb", "8q", 0.1598, 0.201, 0.5], ["O", "2b", 0.5, 0, 0], ["O", "4g", 0.1706, 0, 0], ["O", "4h", 0.339, 0, 0.5], ["O", "4i", 0, 0.1002, 0], ["O", "4i", 0, 0.3039, 0], ["O", "4j", 0, 0.4045, 0.5], ["O", "8p", 0.1668, 0.1962, 0], ["O", "8q", 0.1665, 0.3014, 0.5], ["O", "8q", 0.1699, 0.0996, 0.5]], "relaxed_in": "r²SCAN", "starting_structure": "a measured one from the Crystallography Open Database"}, "values": {"mean_charges_e": {"Ba": 1.61, "Nb": 1.69, "O": -1.31}, "charges_of_unlike_sites_e": {"Nb1": 1.28, "Nb2": 2.76, "Nb3": 1.86, "Nb4": 1.3, "Nb5": 1.31, "Nb6": 1.75, "Nb7": 1.81, "O1": -1.33, "O2": -1.31, "O3": -1.33, "O4": -1.32, "O5": -1.31, "O6": -1.32, "O7": -1.28, "O8": -1.31, "O9": -1.32}, "mean_basin_volumes_Å3": {"Ba": 22.0, "Nb": 12.1, "O": 12.3}}, "ground_state": {"method": "r²SCAN", "program": "our DFT code", "energy_above_hull_meV_per_atom": 0, "magnetic_order": "none"}, "run_times": {"this_property": ["Our DFT code, r²SCAN single point with Bader charges (41 atoms, 160 k-points): 28 s on 16 vCPUs (AMD EPYC)."]}}